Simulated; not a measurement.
{"formula": "AgIn5Se8", "space_group": "C2", "property": "effective masses", "method": {"name": "r²SCAN+rVV10 without spin–orbit coupling or phonons, as the bare bands' conductivity masses, averaged over each edge's carriers at 300 K", "program": "The DFT code and BoltzTraP2 26.3.1"}, "notes": ["A carrier's mass is the harmonic mean over directions.", "The distance to the next band is the least at one k-point, among the states within 0.1 eV of the edge.", "Spin–orbit coupling on its heavy atoms can change the masses markedly.", "The remaining notes are on the crystal's structure and ground state.", "r²SCAN+rVV10 puts Cu's and Ag's filled d levels too high, so such a compound's gap is typically 0.6 to 1.1 eV too narrow, and can close."], "caution": "Some of these results are doubtful; see the notes after them.", "values": {"electron_mass_mₑ": 0.14, "electron_masses_by_direction_mₑ": {"at 19° from [101]": 0.13, "at 20° from [10−1]": 0.14, "along b": 0.17}, "electron_density_of_states_mass_mₑ": 0.13, "effective_density_of_conduction_states_at_300_K_per_cm3": 1.2e+18, "conduction_bottom_at": "Γ", "distance_to_the_next_conduction_band_eV": 1.09, "hole_mass_mₑ": 0.78, "hole_masses_by_direction_mₑ": {"at 10° from [101]": 0.52, "at 9° from [10−1]": 0.94, "along b": 1.2}, "hole_density_of_states_mass_mₑ": 0.89, "effective_density_of_valence_states_at_300_K_per_cm3": 2.1e+19, "valence_top_at": "Γ", "distance_to_the_next_valence_band_eV": 0.06}, "structure": {"cell": {"a": 8.262, "b": 11.597, "c": 8.277, "beta": 90.41}, "sites": [["Ag", "2a", 0, 0, 0], ["In", "2a", 0, 0.4817, 0], ["In", "2b", 0, 0.0072, 0.5], ["In", "2b", 0, 0.4913, 0.5], ["In", "4c", 0.2372, 0.2434, 0.2421], ["Se", "4c", 0.0151, 0.6276, 0.2482], ["Se", "4c", 0.0326, 0.1357, 0.7487], ["Se", "4c", 0.2439, 0.8601, 0.4807], ["Se", "4c", 0.246, 0.8565, 0.0235]], "relaxed_in": "r²SCAN+rVV10", "starting_structure": "a calculated one from the Materials Project"}, "ground_state": {"method": "r²SCAN+rVV10", "program": "dft", "energy_above_hull_meV_per_atom": 1, "magnetic_order": "none"}, "notes_on_the_results": {"notes": ["The gap of these bands, 0.57 eV, is well under HSE06's with spin–orbit coupling, 1.04, so a light band's mass is probably too light."], "on_the_method": {"known_error": "These bands' gap is far from HSE06's, which our tests don't cover, and a light band's mass can then be off by a factor of two or more."}}, "run_times": {"this_property": ["r²SCAN+rVV10 single point with band energies, 6 runs (14 atoms, 63 k-points): from 20 s (bands at 44 k-points) to 77 s (bands at 320 k-points) on 16 vCPUs (AMD EPYC), summing to 5.5 min.", "BoltzTraP2, band interpolation and Boltzmann transport (14 atoms, 4 bands, 771 irreducible k-points): 16 s on 4 vCPUs (Intel Xeon).", "Together these used 90 vCPU-minutes."]}}